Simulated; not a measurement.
{"formula": "TbPtGe", "space_group": "Pnma", "property": "orbital make-up of the electronic states", "method": {"name": "r²SCAN, with Löwdin's projections of the states", "program": "our DFT code", "known_error": "In our tests on 61 crystals, our DFT code and VASP agreed within 0.05 eV on a centre and 1 point on a share nine times in ten, but another choice of orbitals often changes a share by 10 to 60% of itself, and typically moves a centre by 0.1 eV, or by 0.3 for an early metal's d and 0.7 for a metal's p."}, "notes": ["Our DFT code projects the states on free atoms' orbitals, made orthogonal by Löwdin's method, and our own script averages over energy, so counts and shares are approximate.", "A shell's centre is the mean energy of the middle 80% of its filled states, over all its element's atoms, and its marks are the means around their 10% and 90% points. Its count includes its share of the bonds, so a formally empty shell has one too.", "Energies are from the Fermi level, and states are counted down to −12 eV, or −17 for Tb 5d, Ge 4s and Ge 4p. A shell may have gaps between its marks, so its centre is a mean and needn't be a level. Weight in a distant band can pull a mark far out, and the centre too.", "Densities of states are of both spins, and are converged to about 5%, except beside narrow peaks and in dips. Those at the Fermi level are averaged over about 0.1 eV, so beside a steep edge they take in its tail.", "The rest of the states lies in shells that aren't named, such as most elements' outer s, or in no orbital, as between the atoms. Most metals' empty p shells aren't projected on, so their neighbours' counts and shares take in part of that weight.", "The d shell of Tb is wide enough to take in part of the neighbours' states, so its weight in the filled states and at the Fermi level can be too high.", "These states are calculated without spin–orbit coupling, which would split Pt 5d.", "The remaining notes are on the crystal's structure and ground state.", "A real form can lie above another if it is made at high pressure or temperature. DFT can also misrank two forms, as r²SCAN puts rutile above anatase, and hcp Co above bcc.", "Tb is calculated as trivalent, with its 4f electrons held in the core, so their moment and levels are left out. Its PAW file is pslibrary's, regenerated with an added f projector that was set by agreement with VASP.", "The ground state's values with spin–orbit coupling are our DFT code's without it, plus the changes that VASP finds in r²SCAN, since our DFT code can't add it with our PAW files that hold 4f electrons in the core."], "caution": "The crystal's structure or ground state is in some doubt; see the notes after the results.", "values": {"filled_shells": {"Tb 5d": {"electrons_per_atom": 2.1, "centre_eV": -2.89, "lower_mark_eV": -7.6, "upper_mark_eV": -0.4}, "Pt 5d": {"electrons_per_atom": 8.9, "centre_eV": -3.72, "lower_mark_eV": -5.1, "upper_mark_eV": -2.1}, "Ge 4s": {"electrons_per_atom": 1.4, "centre_eV": -9.1, "lower_mark_eV": -10.3, "upper_mark_eV": -3.3}, "Ge 4p": {"electrons_per_atom": 3.0, "centre_eV": -3.26, "lower_mark_eV": -5.7, "upper_mark_eV": -0.6}}, "states_at_the_fermi_level_per_eV_per_atom": 0.41, "mean_states_per_eV_per_atom_in_ranges_from_the_fermi_level": {"−1.5 to 0 eV": 0.56, "−0.3 to 0 eV": 0.47, "0 to 0.3 eV": 0.35, "0 to 1.5 eV": 0.41}, "shares_at_the_fermi_level_percent": {"Tb 5d": 39, "Ge 4p": 31, "Pt 5d": 20, "Ge 4s": 2, "the rest": 8}, "states_at_the_fermi_level_per_eV_per_atom_of_its_element": {"Tb 5d": 0.48, "Pt 5d": 0.24, "Ge 4s": 0.027, "Ge 4p": 0.38}}, "structure": {"cell": {"a": 7.056, "b": 4.361, "c": 7.581}, "sites": [["Tb", "4c", 0.0033, 0.25, 0.2046], ["Pt", "4c", 0.2955, 0.25, 0.9164], ["Ge", "4c", 0.1895, 0.25, 0.5885]], "relaxed_in": "r²SCAN", "starting_structure": "a measured one from the Crystallography Open Database"}, "ground_state": {"method": "r²SCAN", "program": "our DFT code", "energy_above_hull_meV_per_atom": 9, "magnetic_order_without_4f_moments": "none"}, "notes_on_the_results": {"notes": ["Within 1.5 eV of the Fermi level the density of states, per eV and atom and averaged over about 0.1 eV, is highest (0.95) at +1.25 eV. Within 1.5 eV of the Fermi level it is lowest (0.21) at +0.80 eV.", "The remaining notes are on the crystal's structure and ground state.", "The crystal lies 9 meV per atom above another structure of this formula, one built by analogy with a form of SmPtGe, in space group Pmmn."]}, "run_times": {"this_property": ["Our DFT code, r²SCAN single point with density of states (12 atoms, 200 k-points, 1,350-point k-mesh for the density of states): 40 s on 16 vCPUs (AMD EPYC)."]}}